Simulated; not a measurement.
{"formula": "TiMo3Ga2C2", "space_group": "P3m1", "property": "plasma frequency and Fermi velocity", "method": {"name": "r²SCAN", "program": "The DFT code and BoltzTraP2 26.3.1", "known_error": "In our tests on 28 metals, its plasma frequencies missed the measured ones by 13% in the median and were mostly too high, most of all in the magnets Fe and FeSn, at 1.7 and 2.6 times the measured."}, "notes": ["BoltzTraP2 interpolated the bands from 181 irreducible k-points. The sums over the Fermi surface are at 300 K, without spin–orbit coupling. The plasma frequency is Drude's, unscreened. All electrons are taken to have one mean free path λ, which isn't calculated. Correlations that make electrons heavier are left out."], "values": {"plasma_frequency_eV": 4.11, "rms_fermi_velocity_1e5_m_per_s": 4.47, "resistivity_times_mean_free_path_1e-16_ohm_m2": 13.8, "lowest_plasma_frequency_eV": 1.44, "highest_plasma_frequency_eV": 4.93, "resistivity_times_mean_free_path_along_best_axis_1e-16_ohm_m2": 9.73, "resistivity_times_mean_free_path_along_worst_axis_1e-16_ohm_m2": 82.3}, "structure": {"cell": {"a": 3.052, "c": 13.115}, "sites": [["Ti", "1a", 0, 0, 0], ["Mo", "1a", 0, 0, 0.3251], ["Mo", "1b", "1/3", "2/3", 0.5036], ["Mo", "1b", "1/3", "2/3", 0.8238], ["Ga", "1a", 0, 0, 0.663], ["Ga", "1b", "1/3", "2/3", 0.1643], ["C", "1c", "2/3", "1/3", 0.4139], ["C", "1c", "2/3", "1/3", 0.9136]], "relaxed_in": "r²SCAN", "starting_structure": "a calculated one from the Open Quantum Materials Database"}, "ground_state": {"method": "r²SCAN", "program": "dft", "energy_above_hull_meV_per_atom": 69, "magnetic_order": "none"}, "notes_on_the_results": {"notes": ["The plasma frequency is 4.93 eV in the ab plane and 1.44 along c, with a root mean square of 4.11. On their own k-mesh, these sums have 0.43 states per eV and atom at the Fermi level.", "The resistivity times λ is 9.73 × 10⁻¹⁶ Ω m² in the ab plane and 82.3 along c, with a harmonic mean of 13.8."]}, "run_times": {"this_property": ["r²SCAN single point with band energies, 2 runs (8 atoms, 441 k-points): 27 s (bands at 100 k-points) and 36 s (bands at 181 k-points) on 4 vCPUs (Intel Xeon).", "r²SCAN single point with band energies (8 atoms, 441 k-points, bands at 320 k-points): 15 s on 16 vCPUs (Intel Xeon).", "BoltzTraP2, band interpolation and Boltzmann transport, 2 runs (8 atoms): 3 s (4 bands, 100 irreducible k-points) and 5 s (5 bands, 181 irreducible k-points) on 4 vCPUs (Intel Xeon).", "Together these used 8.7 vCPU-minutes."]}}